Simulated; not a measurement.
{"material": "amorphous SiO₂/largely crystalline HfO₂ with an oxide layer of 75% Ti and 25% Pm", "family": "dipole layers between amorphous silica and largely crystalline hafnia", "design": {"dopant": "Ti", "codopant": "Pm", "share": 25}, "added_cations_1e14_per_cm2": {"Pm": 1.81, "Ti": 5.44}, "method": "Learned potentials made this structure. NEP89 quenched the two films, and PET-MAD relaxed them, and then, with every mass set to 25 u, melted the middle of the stack at 5000 K, held it at 3200 K for 4.5 ps, cooled it to 1400 K in 9 ps and then to 100 K, and relaxed it. r²SCAN in our DFT code at 500 eV (PAW, Γ point, dipole correction) then relaxed it for up to 12 steps, towards 0.12 eV/Å. Atoms tagged 0 stayed where the potentials put them, and those tagged 2 moved as one body. The undoped stacks' and crystalline oxides' values were calculated beforehand in our DFT code, with the same PAW files. A threshold shift is the vacuum step of a blank, which is the same stack with a layer of HfO₂, less this stack's. The learned potential is poor for open 4f shells, so it melted La in place of Pm, and only the DFT relaxation tells the two apart. There Pm is trivalent, with its 4f electrons held in the core, so their levels are left out of the gap.", "check_against_measurements": "This method missed its check: for six elements, differences between mean shifts were 0.32 V off, where 0.25 was allowed and predicting no change gives 0.44. That supports a large change's direction, and not its size. The other quantities are unchecked. No measured shift was compared for Pm. Measured with Ti alone, in other stacks: about +0.25 V for 1 nm of its oxide (Maeng et al., Applied Physics Letters 96, 082905, 2010).", "limits": "There is no silicon channel, gate metal or fixed charge, and the layer was put at the interface by hand. The potentials have no explicit long-range electrostatics. PET-MAD's energies favour large dipoles more than r²SCAN's do, so it probably exaggerates differences between layers. The slab's free faces can set its gap. The melt's height is fixed by an assumed volume for each oxide, which the added thickness mostly repeats.", "note": "This is one small glass. Its step scatters from glass to glass by 0.6 to 1.2 V, depending on the layer, so only the mean of many is a prediction. A state's shares are as our DFT code divides it among the atoms, and another division would give other shares.", "caution": "Some of these results are doubtful; see the notes after them.", "zero_of_the_shifts": "The blank only adds HfO₂ to HfO₂, which should shift nothing, yet its vacuum step lies 0.26 ± 0.05 V from that of the stack with no layer, for an unknown cause. So the zero of these shifts is unsure by about that much, and those from the blank were mostly more negative than the measured ones. This layer's mean shift is negative from the blank and positive from the stack with no layer, so the calculation doesn't show which way it moves a threshold.", "threshold_shift_of_all_cells_V": {"mean": -0.133, "standard_error": 0.073, "cells": 127, "mean_from_the_stack_with_no_layer": 0.135}, "r2SCAN": {"vacuum_step_hafnia_less_silica_eV": -2.127, "slab_gap_eV": 3.335, "highest_filled_state_shares": {"O": 0.95, "Si": 0.03, "Hf": 0.0, "Ti": 0.0, "Pm": 0.01}, "lowest_empty_state_shares": {"O": 0.2, "Si": 0.01, "Hf": 0.0, "Ti": 0.78, "Pm": 0.0}, "threshold_shift_V": 0.487, "largest_force_left_eV_per_angstrom": 0.09, "dopants": {"Pm": {"effective_coordination_number": 5.78, "oxygen_bond_angstrom": 2.384, "share_of_its_oxygens_on_Si": 0.4, "share_of_its_oxygens_on_Hf": 0.4}, "Ti": {"effective_coordination_number": 3.88, "oxygen_bond_angstrom": 1.833, "share_of_its_oxygens_on_Si": 0.43, "share_of_its_oxygens_on_Hf": 0.38}}, "Si_O_Si_bridges": 41, "oxygens_on_one_Si": 14, "O_O_bonds": 0}, "HSE06_on_that_structure": {"vacuum_step_hafnia_less_silica_eV": -2.279, "slab_gap_eV": 4.634}, "structure_from_the_learned_potentials": {"cell_angstrom": [10.5, 10.5, 29.0], "elements": "O O Si O Si O Si O O O O Si O Si O O Si O O O O O O Si O O O O Si O O O Si Si Si O O Si O O Si O Si O O Si Si O O Si O Si Si O Si Si O O O O O O O O O O O Si O O Si Si O O Hf Hf O O O Hf Hf O O O O Hf Hf O Hf O Hf Hf O O O O O O O Hf Hf O O O O O O O O O Hf Hf O O O Hf Hf O O Hf O Hf O O O O Hf O Hf Hf O Hf Hf O O O O O Hf O Hf O O O Ti O O O O O O O Ti Ti O Pm O O Ti O Pm O O Ti O Ti O", "tags": "00001100111011010101000000110000100001011011001110101111010001100100101011122122111212212221211121221111211112211212122221222111222112221212122111111111111111111111111", "positions_angstrom": [[2.664, 7.051, 7.458], [5.564, 3.476, 7.929], [6.219, 0.589, 6.959], [2.446, 10.055, 8.869], [1.038, 7.57, 14.948], [10.31, 1.941, 17.903], [6.163, 3.412, 6.428], [1.375, 8.033, 5.425], [9.764, 0.284, 12.365], [6.634, 6.901, 10.1], [9.987, 7.68, 12.116], [8.824, 4.387, 7.246], [3.116, 5.566, 14.639], [5.637, 2.724, 11.286], [7.292, 1.156, 8.071], [0.787, 5.581, 11.118], [5.41, 6.345, 5.935], [4.045, 7.21, 9.739], [6.736, 7.254, 5.626], [0.21, 10.248, 10.027], [0.376, 8.959, 7.676], [8.032, 5.595, 7.926], [9.531, 3.603, 8.487], [0.558, 3.048, 8.509], [3.46, 4.846, 8.507], [6.916, 9.828, 6.224], [3.102, 10.377, 12.529], [8.895, 1.681, 10.174], [0.179, 8.973, 6.078], [4.008, 6.889, 5.241], [3.392, 2.081, 8.529], [5.607, 4.732, 5.611], [0.498, 3.998, 11.421], [7.649, 8.38, 6.416], [3.836, 6.4, 8.385], [9.908, 4.815, 6.106], [5.872, 1.86, 5.962], [9.415, 0.249, 10.827], [5.21, 6.528, 7.534], [1.146, 7.89, 9.976], [8.067, 4.088, 12.491], [7.77, 8.082, 8.027], [5.267, 7.559, 10.771], [9.252, 6.76, 9.82], [9.162, 8.438, 5.779], [3.307, 0.58, 7.907], [7.857, 6.814, 9.012], [9.285, 1.3, 15.013], [9.418, 3.806, 11.658], [0.934, 4.253, 6.0], [6.194, 1.48, 10.371], [4.21, 3.451, 8.793], [7.526, 0.959, 9.646], [7.789, 3.068, 13.706], [1.061, 9.266, 9.102], [8.59, 2.742, 15.068], [0.987, 2.714, 5.379], [4.53, 3.481, 10.382], [1.383, 4.032, 7.53], [1.86, 5.415, 5.367], [4.829, 0.07, 7.655], [1.001, 3.15, 10.095], [8.027, 10.0, 10.265], [2.594, 0.757, 6.452], [7.766, 3.491, 6.447], [5.558, 9.814, 13.873], [0.278, 0.039, 5.571], [2.464, 6.873, 5.838], [1.699, 3.537, 16.081], [0.528, 1.597, 7.76], [0.046, 6.977, 10.742], [1.073, 1.298, 6.23], [5.044, 1.88, 12.511], [6.765, 3.866, 11.558], [9.035, 5.125, 19.56], [2.586, 8.664, 23.338], [1.115, 8.667, 21.945], [4.265, 10.202, 16.937], [9.086, 8.675, 21.738], [2.588, 1.662, 23.338], [6.401, 6.857, 18.399], [9.93, 10.352, 20.074], [7.692, 5.312, 17.966], [1.44, 10.416, 23.759], [2.458, 6.866, 19.926], [2.587, 5.16, 23.336], [0.004, 3.414, 22.223], [4.377, 7.736, 17.956], [7.84, 5.166, 23.322], [3.885, 6.913, 23.708], [5.25, 6.915, 22.233], [3.672, 8.481, 19.667], [3.884, 10.414, 23.713], [5.098, 5.08, 17.879], [9.927, 8.252, 17.943], [10.25, 8.553, 14.828], [9.087, 1.665, 21.74], [2.569, 3.529, 19.556], [1.118, 5.163, 21.94], [5.248, 10.414, 22.235], [3.936, 1.918, 19.589], [1.385, 0.003, 15.923], [5.357, 1.911, 18.131], [0.062, 5.191, 18.15], [3.832, 8.668, 21.752], [6.117, 7.038, 16.355], [5.085, 6.838, 20.112], [7.838, 6.781, 19.917], [6.984, 9.786, 16.252], [6.362, 8.666, 21.939], [5.251, 3.414, 22.232], [8.917, 8.521, 19.652], [2.487, 1.481, 18.219], [6.364, 1.663, 21.946], [10.321, 6.945, 20.089], [0.005, 6.915, 22.221], [1.086, 7.01, 18.36], [9.137, 6.918, 23.69], [6.694, 10.413, 23.757], [7.839, 8.666, 23.324], [9.09, 5.167, 21.737], [3.724, 5.2, 19.565], [1.44, 3.415, 23.759], [9.135, 10.418, 23.701], [3.836, 1.662, 21.752], [0.284, 6.158, 14.539], [6.07, 10.444, 17.926], [10.351, 3.432, 20.084], [7.842, 1.664, 23.328], [0.002, 10.418, 22.225], [3.884, 3.41, 23.708], [3.987, 6.425, 16.448], [9.208, 1.715, 19.57], [6.364, 5.166, 21.938], [6.695, 3.418, 23.753], [1.442, 6.912, 23.754], [2.075, 9.095, 18.6], [9.135, 3.416, 23.694], [1.172, 3.397, 18.031], [3.836, 5.161, 21.752], [6.636, 3.547, 17.944], [1.118, 1.666, 21.943], [6.696, 6.917, 23.752], [6.998, 8.812, 18.789], [6.243, 8.6, 15.053], [1.993, 7.986, 13.677], [9.816, 3.835, 15.065], [7.676, 8.032, 14.109], [8.281, 5.606, 13.072], [1.858, 7.468, 16.345], [1.21, 3.64, 12.876], [7.859, 3.329, 19.509], [4.837, 10.488, 12.36], [3.556, 6.945, 13.519], [5.056, 3.556, 20.101], [1.105, 10.493, 13.523], [4.713, 10.392, 19.846], [4.76, 6.801, 12.156], [0.975, 4.314, 14.634], [5.313, 9.135, 11.097], [9.45, 10.295, 16.588], [4.392, 7.756, 14.857], [7.56, 2.958, 16.32], [9.127, 7.112, 13.611], [7.855, 0.797, 18.389], [2.534, 10.393, 17.271], [2.614, 5.54, 17.805]]}, "structure_after_r2SCAN": {"cell_angstrom": [10.5, 10.5, 29.0], "elements": "O O Si O Si O Si O O O O Si O Si O O Si O O O O O O Si O O O O Si O O O Si Si Si O O Si O O Si O Si O O Si Si O O Si O Si Si O Si Si O O O O O O O O O O O Si O O Si Si O O Hf Hf O O O Hf Hf O O O O Hf Hf O Hf O Hf Hf O O O O O O O Hf Hf O O O O O O O O O Hf Hf O O O Hf Hf O O Hf O Hf O O O O Hf O Hf Hf O Hf Hf O O O O O Hf O Hf O O O Ti O O O O O O O Ti Ti O Pm O O Ti O Pm O O Ti O Ti O", "tags": "00001100111011010101000000110000100001011011001110101111010001100100101011122122111212212221211121221111211112211212122221222111222112221212122111111111111111111111111", "positions_angstrom": [[2.664, 7.051, 7.458], [5.564, 3.476, 7.929], [6.219, 0.589, 6.959], [2.446, 10.055, 8.869], [1.204, 7.313, 14.891], [10.781, 1.565, 17.715], [6.163, 3.412, 6.428], [1.375, 8.033, 5.425], [9.767, 0.008, 12.32], [6.689, 6.887, 10.081], [10.075, 7.439, 12.14], [8.824, 4.387, 7.246], [3.491, 5.386, 14.482], [5.645, 2.668, 11.289], [7.292, 1.156, 8.071], [0.92, 5.526, 10.943], [5.41, 6.345, 5.935], [4.068, 7.199, 9.744], [6.736, 7.254, 5.626], [0.173, 10.315, 9.93], [0.376, 8.959, 7.676], [8.032, 5.595, 7.926], [9.531, 3.603, 8.487], [0.558, 3.048, 8.509], [3.46, 4.846, 8.507], [6.916, 9.828, 6.224], [3.16, 10.253, 12.608], [8.812, 1.644, 10.286], [0.179, 8.973, 6.078], [4.008, 6.889, 5.241], [3.392, 2.081, 8.529], [5.607, 4.732, 5.611], [0.621, 3.97, 11.34], [7.649, 8.38, 6.416], [3.836, 6.4, 8.385], [9.908, 4.815, 6.106], [5.872, 1.86, 5.962], [9.38, 0.17, 10.807], [5.21, 6.528, 7.534], [1.163, 7.947, 10.011], [8.207, 3.863, 12.497], [7.77, 8.082, 8.027], [5.329, 7.547, 10.723], [9.314, 6.755, 9.777], [9.162, 8.438, 5.779], [3.307, 0.58, 7.907], [7.902, 6.816, 8.996], [9.817, 0.96, 14.836], [9.545, 3.809, 11.602], [0.934, 4.253, 6.0], [6.139, 1.396, 10.371], [4.21, 3.451, 8.793], [7.492, 0.911, 9.649], [8.124, 2.655, 13.571], [1.052, 9.291, 9.091], [8.987, 2.337, 14.9], [0.987, 2.714, 5.379], [4.586, 3.485, 10.378], [1.383, 4.032, 7.53], [1.86, 5.415, 5.367], [4.829, 0.07, 7.655], [1.07, 3.067, 10.055], [8.01, 9.935, 10.189], [2.594, 0.757, 6.452], [7.766, 3.491, 6.447], [5.743, 9.768, 13.798], [0.278, 0.039, 5.571], [2.464, 6.873, 5.838], [2.06, 3.291, 15.904], [0.528, 1.597, 7.76], [0.12, 6.91, 10.686], [1.073, 1.298, 6.23], [5.014, 1.849, 12.515], [6.85, 3.711, 11.631], [9.502, 4.804, 19.344], [3.088, 8.334, 23.133], [1.618, 8.337, 21.739], [4.729, 9.836, 16.731], [9.589, 8.345, 21.532], [3.09, 1.332, 23.132], [6.868, 6.533, 18.148], [10.454, 10.025, 19.904], [8.17, 4.973, 17.736], [1.942, 10.085, 23.553], [2.933, 6.556, 19.746], [3.089, 4.83, 23.13], [0.506, 3.083, 22.017], [4.826, 7.391, 17.786], [8.343, 4.835, 23.117], [4.387, 6.582, 23.502], [5.752, 6.584, 22.027], [4.144, 8.166, 19.468], [4.386, 10.083, 23.508], [5.575, 4.751, 17.672], [10.364, 8.0, 17.776], [10.385, 8.281, 14.824], [9.589, 1.334, 21.535], [3.068, 3.218, 19.331], [1.621, 4.832, 21.734], [5.75, 10.084, 22.029], [4.412, 1.6, 19.378], [1.711, -0.392, 15.792], [5.837, 1.572, 17.941], [0.538, 4.874, 17.97], [4.335, 8.338, 21.546], [6.511, 6.773, 16.117], [5.58, 6.505, 19.909], [8.31, 6.451, 19.686], [7.45, 9.562, 16.056], [6.864, 8.335, 21.733], [5.753, 3.083, 22.026], [9.35, 8.218, 19.459], [2.975, 1.168, 17.979], [6.867, 1.332, 21.74], [10.776, 6.638, 19.893], [0.508, 6.584, 22.015], [1.539, 6.704, 18.193], [9.64, 6.587, 23.485], [7.196, 10.082, 23.551], [8.342, 8.335, 23.118], [9.592, 4.836, 21.532], [4.21, 4.9, 19.354], [1.942, 3.084, 23.553], [9.638, 10.087, 23.495], [4.338, 1.331, 21.546], [0.478, 5.901, 14.486], [6.52, 10.126, 17.736], [10.853, 3.095, 19.872], [8.344, 1.333, 23.122], [0.504, 10.087, 22.02], [4.387, 3.08, 23.502], [4.444, 6.115, 16.241], [9.702, 1.374, 19.391], [6.867, 4.835, 21.732], [7.197, 3.088, 23.548], [1.945, 6.581, 23.548], [2.562, 8.807, 18.419], [9.637, 3.086, 23.488], [1.627, 3.052, 17.851], [4.338, 4.83, 21.546], [7.089, 3.226, 17.772], [1.62, 1.335, 21.737], [7.198, 6.586, 23.546], [7.434, 8.469, 18.572], [6.451, 8.512, 14.882], [2.116, 7.787, 13.61], [10.105, 3.528, 14.951], [7.786, 7.911, 13.826], [8.34, 5.324, 13.24], [2.108, 7.174, 16.216], [1.411, 3.603, 12.734], [8.352, 2.991, 19.296], [4.865, 10.455, 12.343], [3.754, 6.85, 13.449], [5.553, 3.226, 19.886], [1.088, 10.119, 13.466], [5.201, 10.071, 19.662], [4.94, 6.729, 12.101], [1.222, 4.1, 14.524], [5.329, 9.117, 11.072], [9.849, 10.035, 16.52], [4.616, 7.642, 14.805], [7.996, 2.473, 16.196], [9.209, 6.867, 13.61], [8.363, 0.372, 18.282], [2.972, 10.062, 17.052], [3.097, 5.266, 17.613]]}, "notes_on_the_results": {"known_limit": "Where our DFT code holds a lanthanide's 4f shell in the core, it uses pslibrary's PAW files with an added f projector. That projector was set by agreement with VASP, so a repeat in VASP isn't wholly independent. "}, "run_times": ["melt and quench of 2 cells with the learned potential PET-MAD, 64 runs (167 atoms): 2,032 to 8,424 s each on 4 vCPUs (AMD EPYC, Intel Xeon).", "r²SCAN relaxation in our DFT code, 128 runs (167 atoms): 123 to 1,285 s each on 16 vCPUs (AMD EPYC, Intel Xeon).", "HSE06 single point in our DFT code, 4 runs (167 atoms): 502 to 1,219 s each on 16 vCPUs (AMD EPYC, Intel Xeon)."]}